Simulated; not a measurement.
{"material": "amorphous Al₀.₉Ti₀.₁O₁.₁₃N₀.₂₈ on GaN", "family": "amorphous insulators on GaN and silicon carbide", "design": {"channel": "GaN", "host": "Al", "guest": "Ti", "share": 0.1, "nitrogen": 0.2}, "what": "one periodic stack of amorphous Al₀.₉Ti₀.₁O₁.₁₃N₀.₂₈ and GaN(0001), with two interfaces", "formula": "Al49Ga120Ti5H18N137O67", "method": "Quenched from the melt with the learned potential PET-MAD, and partly relaxed in r²SCAN with the channel's inner planes held. The barriers use this stack's line-up, HSE06 edges for the channel, and dielectric-dependent PBE0 edges for the vibrating glass. The channel is two mirrored halves, whose backs are capped with hydrogen and face each other across a gap.", "check_against_measurements": {"summary": "Barriers for holes were compared with 18 photoemission values from three groups, mostly of simple oxides on GaN. A change of insulator within one group's values was 0.63 eV off, against 1.03 eV for predicting no change, but among the metal oxides alone it was hardly better than predicting no change. Barriers for electrons failed the same check (1.6 eV off, no better than no change), and oxynitrides, the interface's own dipole and the other properties are unchecked.", "properties": {"barrier for holes": {"bar": "missed, with an error in a change of 0.63 eV, where 0.5 was allowed and predicting no change gives 1.03", "least_change_taken_as_resolved": "0.65 eV"}}, "failed": {"barrier for electrons": "an error in a change of 1.63 eV, against a bar of 0.50 and 1.60 for predicting no change"}}, "known_limit": "Against 12 measured cases on GaN and SiC, ten of this method's conduction edges were within about 0.8 eV, as often high as low. MgO's was about 3 eV too low, and that of an oxide of Al and Ti 1.5 eV too high. So a change in the barrier for electrons between insulators was no better than predicting none.", "caveats": ["By our own rule, a cell is partly crystallised if its cations' strongest Bragg peak is over half a perfect crystal's. Glassy ones have 0.15 to 0.4 of it, and some lie between.", "The hybrid's gaps of these glasses can miss those of real films by about 2 eV either way. Silica's is 9.9 eV against a measured 8.9 (Afanas'ev and Stesmans, 2000), and MgO's barriers on GaN are 2.3 eV for holes and 0.1 for electrons, against a measured 1.2 and 2.8 (Supardan and colleagues, 2019)."], "why_null": "On GaN, this method put the conduction edge about 3 eV too low for MgO, and 1.5 eV too high for an oxide of Al and Ti, so it gives no barrier for electrons for insulators like those.", "against_photoemission": "This very pair wasn't compared. In the check's Al₂O₃ on GaN, the insulator's conduction edge over the channel's valence edge is 0.13 eV above the median of 3 series of measurements (whose values span 0.8 eV), and the barrier for holes is within 0.1 eV of the median of 2 series of measurements (whose values span 0.8 eV). Nitrogen moves the valence edge, and this design may miss by another amount.", "quench_ps": 13.8, "partly_crystallised": false, "strongest_bragg_peak_of_the_cations": 0.231, "barriers_ev": {"electrons": null, "holes": 0.554}, "r2scan_gap_at_one_k_point_ev": 1.411, "largest_force_left_ev_angstrom": 0.086, "structure_from_learned_potential": {"lattice_angstrom": [[9.567, 5.524, 0.0], [-9.567, 5.524, 0.0], [0.0, 0.0, 45.898]], "sites_fractional": [["Ga", 0.0059, 0.5027, 0.6111], ["Ga", 0.167, 0.8335, 0.6079], ["Ga", 0.0039, 0.9995, 0.6077], ["Ga", 0.1767, 0.333, 0.6119], ["Ga", 0.3338, 0.6663, 0.6088], ["Ga", 0.3434, 0.1681, 0.6108], ["Ga", 0.5052, 0.5012, 0.611], ["Ga", 0.6646, 0.8309, 0.6102], ["Ga", 0.502, 0.9962, 0.6123], ["Ga", 0.6735, 0.3274, 0.6143], ["Ga", 0.8323, 0.6643, 0.6109], ["Ga", 0.8394, 0.1662, 0.6116], ["N", 0.1674, 0.6663, 0.5957], ["N", 0.3381, 0.9992, 0.5975], ["N", 0.1741, 0.1635, 0.5959], ["N", 0.3387, 0.5018, 0.597], ["N", 0.5008, 0.8336, 0.5964], ["N", 0.5108, 0.3363, 0.5975], ["N", 0.669, 0.667, 0.5967], ["N", 0.8335, 0.998, 0.5972], ["N", 0.6695, 0.1613, 0.5981], ["N", 0.8358, 0.4979, 0.5981], ["N", 0.9979, 0.8295, 0.5958], ["N", 0.0063, 0.3349, 0.5984], ["Ga", 0.1662, 0.6659, 0.5538], ["Ga", 0.3348, 0.0008, 0.5546], ["Ga", 0.1683, 0.1668, 0.5541], ["Ga", 0.334, 0.4997, 0.5546], ["Ga", 0.5002, 0.8341, 0.5543], ["Ga", 0.5022, 0.3341, 0.5551], ["Ga", 0.6668, 0.6664, 0.5544], ["Ga", 0.8327, 0.9999, 0.5544], ["Ga", 0.6669, 0.1663, 0.5553], ["Ga", 0.833, 0.4991, 0.5553], ["Ga", 0.999, 0.8323, 0.5538], ["Ga", 0.0011, 0.3337, 0.5553], ["N", 0.0, 0.5, 0.5408], ["N", 0.1667, 0.8333, 0.5408], ["N", 0.0, 0.0, 0.5408], ["N", 0.1667, 0.3333, 0.5408], ["N", 0.3333, 0.6667, 0.5408], ["N", 0.3333, 0.1667, 0.5408], ["N", 0.5, 0.5, 0.5408], ["N", 0.6667, 0.8333, 0.5408], ["N", 0.5, 0.0, 0.5408], ["N", 0.6667, 0.3333, 0.5408], ["N", 0.8333, 0.6667, 0.5408], ["N", 0.8333, 0.1667, 0.5408], ["Ga", 0.0, 0.5, 0.4981], ["Ga", 0.1667, 0.8333, 0.4981], ["Ga", 0.0, 0.0, 0.4981], ["Ga", 0.1667, 0.3333, 0.4981], ["Ga", 0.3333, 0.6667, 0.4981], ["Ga", 0.3333, 0.1667, 0.4981], ["Ga", 0.5, 0.5, 0.4981], ["Ga", 0.6667, 0.8333, 0.4981], ["Ga", 0.5, 0.0, 0.4981], ["Ga", 0.6667, 0.3333, 0.4981], ["Ga", 0.8333, 0.6667, 0.4981], ["Ga", 0.8333, 0.1667, 0.4981], ["N", 0.1667, 0.6667, 0.4842], ["N", 0.3333, 1.0, 0.4842], ["N", 0.1667, 0.1667, 0.4842], ["N", 0.3333, 0.5, 0.4842], ["N", 0.5, 0.8333, 0.4842], ["N", 0.5, 0.3333, 0.4842], ["N", 0.6667, 0.6667, 0.4842], ["N", 0.8333, 1.0, 0.4842], ["N", 0.6667, 0.1667, 0.4842], ["N", 0.8333, 0.5, 0.4842], ["N", 0.0, 0.8333, 0.4842], ["N", 1.0, 0.3333, 0.4842], ["Ga", 0.1667, 0.6667, 0.4415], ["Ga", 0.3333, 1.0, 0.4415], ["Ga", 0.1667, 0.1667, 0.4415], ["Ga", 0.3333, 0.5, 0.4415], ["Ga", 0.5, 0.8333, 0.4415], ["Ga", 0.5, 0.3333, 0.4415], ["Ga", 0.6667, 0.6667, 0.4415], ["Ga", 0.8333, 1.0, 0.4415], ["Ga", 0.6667, 0.1667, 0.4415], ["Ga", 0.8333, 0.5, 0.4415], ["Ga", 0.0, 0.8333, 0.4415], ["Ga", 1.0, 0.3333, 0.4415], ["N", 0.0, 0.5, 0.4276], ["N", 0.1667, 0.8333, 0.4276], ["N", 0.0, 0.0, 0.4276], ["N", 0.1667, 0.3333, 0.4276], ["N", 0.3333, 0.6667, 0.4276], ["N", 0.3333, 0.1667, 0.4276], ["N", 0.5, 0.5, 0.4276], ["N", 0.6667, 0.8333, 0.4276], ["N", 0.5, 0.0, 0.4276], ["N", 0.6667, 0.3333, 0.4276], ["N", 0.8333, 0.6667, 0.4276], ["N", 0.8333, 0.1667, 0.4276], ["Ga", 0.0, 0.5, 0.385], ["Ga", 0.1667, 0.8333, 0.385], ["Ga", 0.0, 0.0, 0.385], ["Ga", 0.1667, 0.3333, 0.385], ["Ga", 0.3333, 0.6667, 0.385], ["Ga", 0.3333, 0.1667, 0.385], ["Ga", 0.5, 0.5, 0.385], ["Ga", 0.6667, 0.8333, 0.385], ["Ga", 0.5, 0.0, 0.385], ["Ga", 0.6667, 0.3333, 0.385], ["Ga", 0.8333, 0.6667, 0.385], ["Ga", 0.8333, 0.1667, 0.385], ["N", 0.1667, 0.6667, 0.371], ["N", 0.3333, 1.0, 0.371], ["N", 0.1667, 0.1667, 0.371], ["N", 0.3333, 0.5, 0.371], ["N", 0.5, 0.8333, 0.371], ["N", 0.5, 0.3333, 0.371], ["N", 0.6667, 0.6667, 0.371], ["N", 0.8333, 1.0, 0.371], ["N", 0.6667, 0.1667, 0.371], ["N", 0.8333, 0.5, 0.371], ["N", 0.0, 0.8333, 0.371], ["N", 1.0, 0.3333, 0.371], ["H", 0.3333, 1.0, 0.3488], ["H", 0.1667, 0.1667, 0.3488], ["H", 0.3333, 0.5, 0.3488], ["H", 0.5, 0.8333, 0.3488], ["H", 0.6667, 0.6667, 0.3488], ["H", 0.6667, 0.1667, 0.3488], ["H", 0.8333, 0.5, 0.3488], ["H", 0.0, 0.8333, 0.3488], ["H", 1.0, 0.3333, 0.3488], ["Ga", 0.0004, 0.5084, 0.0016], ["Ga", 0.1682, 0.8351, 0.002], ["Ga", 0.9914, 0.002, 0.9964], ["Ga", 0.1664, 0.3328, 0.0016], ["Ga", 0.3292, 0.6707, 0.0011], ["Ga", 0.3261, 0.1636, 0.9976], ["Ga", 0.5001, 0.5048, 0.0021], ["Ga", 0.6589, 0.8404, 0.9938], ["Ga", 0.5014, 0.0111, 0.0033], ["Ga", 0.6683, 0.339, 0.0017], ["Ga", 0.8286, 0.6733, 0.0011], ["Ga", 0.8321, 0.1692, 0.9972], ["N", 0.1657, 0.6688, 0.0161], ["N", 0.3307, 0.006, 0.0152], ["N", 0.1628, 0.1639, 0.0135], ["N", 0.3317, 0.5033, 0.0147], ["N", 0.4971, 0.8385, 0.0127], ["N", 0.4946, 0.3318, 0.012], ["N", 0.6637, 0.6757, 0.0137], ["N", 0.8254, 0.9994, 0.0125], ["N", 0.6722, 0.1752, 0.0153], ["N", 0.8319, 0.5072, 0.0149], ["N", 0.9994, 0.8383, 0.0122], ["N", 0.9996, 0.3374, 0.0124], ["Ga", 0.1669, 0.6669, 0.0577], ["Ga", 0.333, 0.0013, 0.0572], ["Ga", 0.166, 0.165, 0.0561], ["Ga", 0.3329, 0.5004, 0.057], ["Ga", 0.5011, 0.8337, 0.056], ["Ga", 0.4985, 0.332, 0.0561], ["Ga", 0.6667, 0.6693, 0.0563], ["Ga", 0.8317, 0.9993, 0.055], ["Ga", 0.6688, 0.168, 0.0571], ["Ga", 0.8333, 0.5012, 0.0572], ["Ga", 0.0, 0.8349, 0.0559], ["Ga", 0.9991, 0.3329, 0.056], ["N", 0.0, 0.5, 0.0705], ["N", 0.1667, 0.8333, 0.0705], ["N", 0.0, 0.0, 0.0705], ["N", 0.1667, 0.3333, 0.0705], ["N", 0.3333, 0.6667, 0.0705], ["N", 0.3333, 0.1667, 0.0705], ["N", 0.5, 0.5, 0.0705], ["N", 0.6667, 0.8333, 0.0705], ["N", 0.5, 0.0, 0.0705], ["N", 0.6667, 0.3333, 0.0705], ["N", 0.8333, 0.6667, 0.0705], ["N", 0.8333, 0.1667, 0.0705], ["Ga", 0.0, 0.5, 0.1132], ["Ga", 0.1667, 0.8333, 0.1132], ["Ga", 0.0, 0.0, 0.1132], ["Ga", 0.1667, 0.3333, 0.1132], ["Ga", 0.3333, 0.6667, 0.1132], ["Ga", 0.3333, 0.1667, 0.1132], ["Ga", 0.5, 0.5, 0.1132], ["Ga", 0.6667, 0.8333, 0.1132], ["Ga", 0.5, 0.0, 0.1132], ["Ga", 0.6667, 0.3333, 0.1132], ["Ga", 0.8333, 0.6667, 0.1132], ["Ga", 0.8333, 0.1667, 0.1132], ["N", 0.1667, 0.6667, 0.1271], ["N", 0.3333, 1.0, 0.1271], ["N", 0.1667, 0.1667, 0.1271], ["N", 0.3333, 0.5, 0.1271], ["N", 0.5, 0.8333, 0.1271], ["N", 0.5, 0.3333, 0.1271], ["N", 0.6667, 0.6667, 0.1271], ["N", 0.8333, 1.0, 0.1271], ["N", 0.6667, 0.1667, 0.1271], ["N", 0.8333, 0.5, 0.1271], ["N", 0.0, 0.8333, 0.1271], ["N", 1.0, 0.3333, 0.1271], ["Ga", 0.1667, 0.6667, 0.1698], ["Ga", 0.3333, 1.0, 0.1698], ["Ga", 0.1667, 0.1667, 0.1698], ["Ga", 0.3333, 0.5, 0.1698], ["Ga", 0.5, 0.8333, 0.1698], ["Ga", 0.5, 0.3333, 0.1698], ["Ga", 0.6667, 0.6667, 0.1698], ["Ga", 0.8333, 1.0, 0.1698], ["Ga", 0.6667, 0.1667, 0.1698], ["Ga", 0.8333, 0.5, 0.1698], ["Ga", 0.0, 0.8333, 0.1698], ["Ga", 1.0, 0.3333, 0.1698], ["N", 0.0, 0.5, 0.1837], ["N", 0.1667, 0.8333, 0.1837], ["N", 0.0, 0.0, 0.1837], ["N", 0.1667, 0.3333, 0.1837], ["N", 0.3333, 0.6667, 0.1837], ["N", 0.3333, 0.1667, 0.1837], ["N", 0.5, 0.5, 0.1837], ["N", 0.6667, 0.8333, 0.1837], ["N", 0.5, 0.0, 0.1837], ["N", 0.6667, 0.3333, 0.1837], ["N", 0.8333, 0.6667, 0.1837], ["N", 0.8333, 0.1667, 0.1837], ["Ga", 0.0, 0.5, 0.2263], ["Ga", 0.1667, 0.8333, 0.2263], ["Ga", 0.0, 0.0, 0.2263], ["Ga", 0.1667, 0.3333, 0.2263], ["Ga", 0.3333, 0.6667, 0.2263], ["Ga", 0.3333, 0.1667, 0.2263], ["Ga", 0.5, 0.5, 0.2263], ["Ga", 0.6667, 0.8333, 0.2263], ["Ga", 0.5, 0.0, 0.2263], ["Ga", 0.6667, 0.3333, 0.2263], ["Ga", 0.8333, 0.6667, 0.2263], ["Ga", 0.8333, 0.1667, 0.2263], ["N", 0.1667, 0.6667, 0.2403], ["N", 0.3333, 1.0, 0.2403], ["N", 0.1667, 0.1667, 0.2403], ["N", 0.3333, 0.5, 0.2403], ["N", 0.5, 0.8333, 0.2403], ["N", 0.5, 0.3333, 0.2403], ["N", 0.6667, 0.6667, 0.2403], ["N", 0.8333, 1.0, 0.2403], ["N", 0.6667, 0.1667, 0.2403], ["N", 0.8333, 0.5, 0.2403], ["N", 0.0, 0.8333, 0.2403], ["N", 1.0, 0.3333, 0.2403], ["H", 0.3333, 1.0, 0.2625], ["H", 0.1667, 0.1667, 0.2625], ["H", 0.3333, 0.5, 0.2625], ["H", 0.5, 0.8333, 0.2625], ["H", 0.6667, 0.6667, 0.2625], ["H", 0.6667, 0.1667, 0.2625], ["H", 0.8333, 0.5, 0.2625], ["H", 0.0, 0.8333, 0.2625], ["H", 1.0, 0.3333, 0.2625], ["O", 0.7467, 0.5632, 0.8531], ["N", 0.8098, 0.313, 0.7513], ["O", 0.1615, 0.5923, 0.8033], ["O", 0.7973, 0.6252, 0.7485], ["Al", 0.0705, 0.4831, 0.8331], ["O", 0.3142, 0.5163, 0.7358], ["Al", 0.0347, 0.1601, 0.6636], ["Al", 0.7954, 0.9013, 0.7739], ["N", 0.8686, 0.0365, 0.8013], ["Al", 0.3632, 0.3248, 0.6641], ["Al", 0.3872, 0.674, 0.8594], ["O", 0.7789, 0.835, 0.6954], ["Al", 0.8169, 0.3562, 0.7884], ["O", 0.0537, 0.8844, 0.6994], ["N", 0.1443, 0.7916, 0.9093], ["N", 0.1975, 0.3014, 0.6504], ["N", 0.2134, 0.4903, 0.8565], ["N", 0.3879, 0.0507, 0.8637], ["O", 0.5096, 0.0775, 0.9657], ["O", 0.0157, 0.5452, 0.6524], ["O", 0.496, 0.5265, 0.9616], ["O", 0.7082, 0.3636, 0.9609], ["O", 0.2882, 0.3015, 0.8715], ["O", 0.8818, 0.0877, 0.8581], ["Al", 0.6956, 0.9205, 0.8665], ["O", 0.1141, 0.2425, 0.8286], ["O", 0.4174, 0.9054, 0.9203], ["Al", 0.3342, 0.5013, 0.9495], ["O", 0.6379, 0.796, 0.7571], ["Al", 0.9367, 0.431, 0.7257], ["Al", 0.3987, 0.2155, 0.7324], ["Al", 0.7985, 0.448, 0.8368], ["O", 0.4461, 0.7639, 0.8234], ["Al", 0.9427, 0.9464, 0.7118], ["O", 0.3246, 0.7363, 0.7633], ["O", 0.624, 0.0125, 0.8443], ["O", 0.6136, 0.5885, 0.706], ["O", 0.7248, 0.2866, 0.8597], ["O", 0.8493, 0.7961, 0.7955], ["O", 0.5468, 0.3623, 0.885], ["O", 0.0002, 0.9898, 0.6486], ["Ti", 0.2914, 0.3841, 0.8362], ["Al", 0.6401, 0.224, 0.7351], ["Al", 0.8898, 0.6762, 0.78], ["Ti", 0.5076, 0.3291, 0.7936], ["O", 0.0303, 0.1233, 0.7005], ["Al", 0.7872, 0.1765, 0.8435], ["O", 0.0957, 0.5611, 0.7383], ["O", 0.3812, 0.0923, 0.7015], ["O", 0.5046, 0.9867, 0.6539], ["O", 0.5274, 0.7846, 0.8841], ["Al", 0.1542, 0.1701, 0.942], ["Ti", 0.8783, 0.0834, 0.9327], ["Al", 0.3055, 0.6777, 0.7258], ["O", 0.3606, 0.3375, 0.7018], ["O", 0.5992, 0.1753, 0.9121], ["O", 0.3046, 0.7815, 0.8612], ["N", 0.069, 0.2172, 0.908], ["Al", 0.4732, 0.8112, 0.6683], ["Al", 0.7139, 0.5119, 0.7213], ["N", 0.8277, 0.6676, 0.6537], ["N", 0.254, 0.7805, 0.7008], ["O", 0.2127, 0.3322, 0.9619], ["O", 0.7337, 0.9884, 0.9038], ["Al", 0.0691, 0.157, 0.8698], ["Al", 0.7088, 0.5179, 0.8903], ["Al", 0.1378, 0.6554, 0.7705], ["Al", 0.5644, 0.8707, 0.9198], ["Al", 0.9968, 0.8371, 0.6626], ["O", 0.6626, 0.3177, 0.8083], ["O", 0.3409, 0.4843, 0.9118], ["O", 0.4791, 0.5553, 0.8545], ["Al", 0.2669, 0.39, 0.764], ["O", 0.6122, 0.7879, 0.6494], ["N", 0.4688, 0.7122, 0.7015], ["N", 0.9862, 0.0345, 0.9563], ["O", 0.2929, 0.629, 0.9608], ["O", 0.8743, 0.1609, 0.6522], ["Al", 0.2047, 0.9501, 0.7814], ["O", 0.7909, 0.6483, 0.9599], ["O", 0.7432, 0.8116, 0.845], ["O", 0.9745, 0.5417, 0.8533], ["N", 0.7141, 0.317, 0.655], ["O", 0.6233, 0.5942, 0.9079], ["N", 0.9146, 0.3147, 0.8167], ["Al", 0.423, 0.5161, 0.7085], ["Al", 0.1663, 0.4155, 0.8969], ["Al", 0.9828, 0.1927, 0.7315], ["O", 0.0917, 0.0206, 0.8572], ["O", 0.3668, 0.2448, 0.8202], ["O", 0.3861, 0.3281, 0.7598], ["Al", 0.842, 0.5273, 0.9483], ["O", 0.8504, 0.5354, 0.9099], ["O", 0.5122, 0.5009, 0.6523], ["Al", 0.7972, 0.2276, 0.6774], ["O", 0.2338, 0.8364, 0.9647], ["Ti", 0.9339, 0.9507, 0.8249], ["N", 0.1149, 0.5338, 0.9126], ["O", 0.3173, 0.6972, 0.648], ["Al", 0.3083, 0.8925, 0.889], ["O", 0.2394, 0.0212, 0.7457], ["O", 0.8574, 0.5082, 0.7026], ["O", 0.5879, 0.3371, 0.7173], ["O", 0.6467, 0.1405, 0.7006], ["O", 0.939, 0.2967, 0.7038], ["O", 0.4063, 0.1979, 0.6501], ["N", 0.81, 0.1695, 0.9563], ["Al", 0.2326, 0.9298, 0.7125], ["Al", 0.2581, 0.0633, 0.8363], ["Al", 0.6652, 0.197, 0.9459], ["N", 0.0814, 0.2796, 0.763], ["Al", 0.1759, 0.7016, 0.6662], ["O", 0.5072, 0.1895, 0.7609], ["Al", 0.842, 0.5056, 0.6645], ["O", 0.0766, 0.7721, 0.7725], ["O", 0.2877, 0.1197, 0.9536], ["O", 0.3283, 0.488, 0.7972], ["Al", 0.6361, 0.7663, 0.7209], ["Al", 0.3465, 0.6571, 0.7956], ["O", 0.1174, 0.9992, 0.8062], ["N", 0.6395, 0.8212, 0.9517], ["Al", 0.4491, 0.4505, 0.8884], ["O", 0.1398, 0.825, 0.6482], ["Al", 0.3506, 0.9911, 0.9462], ["Al", 0.6492, 0.6632, 0.944], ["Al", 0.5157, 0.1448, 0.6741], ["Al", 0.6672, 0.675, 0.6682], ["Al", 0.9979, 0.2215, 0.7983], ["Al", 0.4281, 0.9282, 0.8364], ["O", 0.8837, 0.5362, 0.7995], ["O", 0.5902, 0.5133, 0.804], ["O", 0.0054, 0.5739, 0.9632], ["O", 0.3255, 0.9621, 0.8095], ["Al", 0.6461, 0.6282, 0.8349], ["Ti", 0.0419, 0.6199, 0.8919], ["Al", 0.1714, 0.6773, 0.9422], ["Al", 0.5528, 0.2046, 0.8785], ["O", 0.8937, 0.0019, 0.7429]]}, "structure_after_r2scan": {"lattice_angstrom": [[9.567, 5.524, 0.0], [-9.567, 5.524, 0.0], [0.0, 0.0, 45.898]], "sites_fractional": [["Ga", 0.0051, 0.5013, 0.6116], ["Ga", 0.1667, 0.8321, 0.6084], ["Ga", 0.0034, 0.998, 0.6082], ["Ga", 0.1753, 0.3308, 0.6126], ["Ga", 0.3331, 0.6648, 0.6093], ["Ga", 0.3426, 0.1665, 0.6114], ["Ga", 0.5041, 0.4996, 0.6116], ["Ga", 0.6639, 0.8293, 0.6107], ["Ga", 0.5015, 0.9946, 0.6127], ["Ga", 0.6727, 0.3254, 0.6149], ["Ga", 0.8312, 0.6623, 0.6115], ["Ga", 0.8385, 0.1645, 0.6121], ["N", 0.1669, 0.6651, 0.5961], ["N", 0.3377, 0.998, 0.5978], ["N", 0.1734, 0.1619, 0.5961], ["N", 0.3376, 0.5001, 0.5974], ["N", 0.5003, 0.8321, 0.5967], ["N", 0.5098, 0.3349, 0.5978], ["N", 0.6682, 0.6654, 0.5971], ["N", 0.8331, 0.9966, 0.5975], ["N", 0.669, 0.1599, 0.5984], ["N", 0.8351, 0.4964, 0.5983], ["N", 0.9975, 0.8281, 0.5962], ["N", 0.0053, 0.3335, 0.5987], ["Ga", 0.1661, 0.6658, 0.554], ["Ga", 0.3347, 0.0007, 0.5548], ["Ga", 0.1683, 0.1667, 0.5544], ["Ga", 0.3339, 0.4996, 0.5549], ["Ga", 0.5002, 0.834, 0.5545], ["Ga", 0.5022, 0.3341, 0.5554], ["Ga", 0.6667, 0.6662, 0.5547], ["Ga", 0.8326, 0.9998, 0.5547], ["Ga", 0.6668, 0.1661, 0.5555], ["Ga", 0.8329, 0.4989, 0.5555], ["Ga", 0.9989, 0.8322, 0.554], ["Ga", 0.001, 0.3336, 0.5555], ["N", 0.0, 0.5, 0.5408], ["N", 0.1667, 0.8333, 0.5408], ["N", 0.0, 0.0, 0.5408], ["N", 0.1667, 0.3333, 0.5408], ["N", 0.3333, 0.6667, 0.5408], ["N", 0.3333, 0.1667, 0.5408], ["N", 0.5, 0.5, 0.5408], ["N", 0.6667, 0.8333, 0.5408], ["N", 0.5, 0.0, 0.5408], ["N", 0.6667, 0.3333, 0.5408], ["N", 0.8333, 0.6667, 0.5408], ["N", 0.8333, 0.1667, 0.5408], ["Ga", 0.0, 0.5, 0.4981], ["Ga", 0.1667, 0.8333, 0.4981], ["Ga", 0.0, 0.0, 0.4981], ["Ga", 0.1667, 0.3333, 0.4981], ["Ga", 0.3333, 0.6667, 0.4981], ["Ga", 0.3333, 0.1667, 0.4981], ["Ga", 0.5, 0.5, 0.4981], ["Ga", 0.6667, 0.8333, 0.4981], ["Ga", 0.5, 0.0, 0.4981], ["Ga", 0.6667, 0.3333, 0.4981], ["Ga", 0.8333, 0.6667, 0.4981], ["Ga", 0.8333, 0.1667, 0.4981], ["N", 0.1667, 0.6667, 0.4842], ["N", 0.3333, 1.0, 0.4842], ["N", 0.1667, 0.1667, 0.4842], ["N", 0.3333, 0.5, 0.4842], ["N", 0.5, 0.8333, 0.4842], ["N", 0.5, 0.3333, 0.4842], ["N", 0.6667, 0.6667, 0.4842], ["N", 0.8333, 1.0, 0.4842], ["N", 0.6667, 0.1667, 0.4842], ["N", 0.8333, 0.5, 0.4842], ["N", 0.0, 0.8333, 0.4842], ["N", 1.0, 0.3333, 0.4842], ["Ga", 0.1667, 0.6667, 0.4415], ["Ga", 0.3333, 1.0, 0.4415], ["Ga", 0.1667, 0.1667, 0.4415], ["Ga", 0.3333, 0.5, 0.4415], ["Ga", 0.5, 0.8333, 0.4415], ["Ga", 0.5, 0.3333, 0.4415], ["Ga", 0.6667, 0.6667, 0.4415], ["Ga", 0.8333, 1.0, 0.4415], ["Ga", 0.6667, 0.1667, 0.4415], ["Ga", 0.8333, 0.5, 0.4415], ["Ga", 0.0, 0.8333, 0.4415], ["Ga", 1.0, 0.3333, 0.4415], ["N", 0.0, 0.5, 0.4276], ["N", 0.1667, 0.8333, 0.4276], ["N", 0.0, 0.0, 0.4276], ["N", 0.1667, 0.3333, 0.4276], ["N", 0.3333, 0.6667, 0.4276], ["N", 0.3333, 0.1667, 0.4276], ["N", 0.5, 0.5, 0.4276], ["N", 0.6667, 0.8333, 0.4276], ["N", 0.5, 0.0, 0.4276], ["N", 0.6667, 0.3333, 0.4276], ["N", 0.8333, 0.6667, 0.4276], ["N", 0.8333, 0.1667, 0.4276], ["Ga", 0.0, 0.5, 0.385], ["Ga", 0.1667, 0.8333, 0.385], ["Ga", 0.0, 0.0, 0.385], ["Ga", 0.1667, 0.3333, 0.385], ["Ga", 0.3333, 0.6667, 0.385], ["Ga", 0.3333, 0.1667, 0.385], ["Ga", 0.5, 0.5, 0.385], ["Ga", 0.6667, 0.8333, 0.385], ["Ga", 0.5, 0.0, 0.385], ["Ga", 0.6667, 0.3333, 0.385], ["Ga", 0.8333, 0.6667, 0.385], ["Ga", 0.8333, 0.1667, 0.385], ["N", 0.1667, 0.6667, 0.371], ["N", 0.3333, 1.0, 0.371], ["N", 0.1667, 0.1667, 0.371], ["N", 0.3333, 0.5, 0.371], ["N", 0.5, 0.8333, 0.371], ["N", 0.5, 0.3333, 0.371], ["N", 0.6667, 0.6667, 0.371], ["N", 0.8333, 1.0, 0.371], ["N", 0.6667, 0.1667, 0.371], ["N", 0.8333, 0.5, 0.371], ["N", 0.0, 0.8333, 0.371], ["N", 1.0, 0.3333, 0.371], ["H", 0.3333, 1.0, 0.3488], ["H", 0.1667, 0.1667, 0.3488], ["H", 0.3333, 0.5, 0.3488], ["H", 0.5, 0.8333, 0.3488], ["H", 0.6667, 0.6667, 0.3488], ["H", 0.6667, 0.1667, 0.3488], ["H", 0.8333, 0.5, 0.3488], ["H", 0.0, 0.8333, 0.3488], ["H", 1.0, 0.3333, 0.3488], ["Ga", 0.0002, 0.5078, 0.0016], ["Ga", 0.168, 0.8339, 0.0019], ["Ga", 0.9909, 0.0013, 0.9963], ["Ga", 0.1662, 0.3317, 0.0016], ["Ga", 0.3287, 0.6693, 0.0012], ["Ga", 0.3258, 0.1622, 0.9975], ["Ga", 0.4992, 0.5027, 0.0022], ["Ga", 0.6566, 0.8366, 0.9939], ["Ga", 0.5009, 0.0095, 0.0037], ["Ga", 0.6682, 0.3371, 0.0017], ["Ga", 0.8278, 0.6713, 0.0012], ["Ga", 0.8318, 0.1676, 0.9972], ["N", 0.1656, 0.6681, 0.0163], ["N", 0.3303, 0.005, 0.0153], ["N", 0.1627, 0.1631, 0.0136], ["N", 0.3315, 0.502, 0.0149], ["N", 0.4962, 0.8372, 0.013], ["N", 0.495, 0.3305, 0.0123], ["N", 0.6631, 0.6736, 0.0139], ["N", 0.8248, 0.9979, 0.0124], ["N", 0.672, 0.1739, 0.0155], ["N", 0.8315, 0.5057, 0.0151], ["N", 0.9989, 0.837, 0.0121], ["N", 0.9996, 0.3367, 0.0124], ["Ga", 0.1669, 0.6668, 0.0577], ["Ga", 0.3328, 0.0013, 0.0571], ["Ga", 0.166, 0.1649, 0.056], ["Ga", 0.3328, 0.5003, 0.057], ["Ga", 0.5009, 0.8335, 0.056], ["Ga", 0.4985, 0.3318, 0.056], ["Ga", 0.6666, 0.6691, 0.0562], ["Ga", 0.8315, 0.9991, 0.0549], ["Ga", 0.6689, 0.168, 0.0571], ["Ga", 0.8332, 0.5011, 0.0571], ["Ga", 0.9999, 0.8348, 0.0557], ["Ga", 0.9991, 0.3329, 0.0559], ["N", 0.0, 0.5, 0.0705], ["N", 0.1667, 0.8333, 0.0705], ["N", 0.0, 0.0, 0.0705], ["N", 0.1667, 0.3333, 0.0705], ["N", 0.3333, 0.6667, 0.0705], ["N", 0.3333, 0.1667, 0.0705], ["N", 0.5, 0.5, 0.0705], ["N", 0.6667, 0.8333, 0.0705], ["N", 0.5, 0.0, 0.0705], ["N", 0.6667, 0.3333, 0.0705], ["N", 0.8333, 0.6667, 0.0705], ["N", 0.8333, 0.1667, 0.0705], ["Ga", 0.0, 0.5, 0.1132], ["Ga", 0.1667, 0.8333, 0.1132], ["Ga", 0.0, 0.0, 0.1132], ["Ga", 0.1667, 0.3333, 0.1132], ["Ga", 0.3333, 0.6667, 0.1132], ["Ga", 0.3333, 0.1667, 0.1132], ["Ga", 0.5, 0.5, 0.1132], ["Ga", 0.6667, 0.8333, 0.1132], ["Ga", 0.5, 0.0, 0.1132], ["Ga", 0.6667, 0.3333, 0.1132], ["Ga", 0.8333, 0.6667, 0.1132], ["Ga", 0.8333, 0.1667, 0.1132], ["N", 0.1667, 0.6667, 0.1271], ["N", 0.3333, 1.0, 0.1271], ["N", 0.1667, 0.1667, 0.1271], ["N", 0.3333, 0.5, 0.1271], ["N", 0.5, 0.8333, 0.1271], ["N", 0.5, 0.3333, 0.1271], ["N", 0.6667, 0.6667, 0.1271], ["N", 0.8333, 1.0, 0.1271], ["N", 0.6667, 0.1667, 0.1271], ["N", 0.8333, 0.5, 0.1271], ["N", 0.0, 0.8333, 0.1271], ["N", 1.0, 0.3333, 0.1271], ["Ga", 0.1667, 0.6667, 0.1698], ["Ga", 0.3333, 1.0, 0.1698], ["Ga", 0.1667, 0.1667, 0.1698], ["Ga", 0.3333, 0.5, 0.1698], ["Ga", 0.5, 0.8333, 0.1698], ["Ga", 0.5, 0.3333, 0.1698], ["Ga", 0.6667, 0.6667, 0.1698], ["Ga", 0.8333, 1.0, 0.1698], ["Ga", 0.6667, 0.1667, 0.1698], ["Ga", 0.8333, 0.5, 0.1698], ["Ga", 0.0, 0.8333, 0.1698], ["Ga", 1.0, 0.3333, 0.1698], ["N", 0.0, 0.5, 0.1837], ["N", 0.1667, 0.8333, 0.1837], ["N", 0.0, 0.0, 0.1837], ["N", 0.1667, 0.3333, 0.1837], ["N", 0.3333, 0.6667, 0.1837], ["N", 0.3333, 0.1667, 0.1837], ["N", 0.5, 0.5, 0.1837], ["N", 0.6667, 0.8333, 0.1837], ["N", 0.5, 0.0, 0.1837], ["N", 0.6667, 0.3333, 0.1837], ["N", 0.8333, 0.6667, 0.1837], ["N", 0.8333, 0.1667, 0.1837], ["Ga", 0.0, 0.5, 0.2263], ["Ga", 0.1667, 0.8333, 0.2263], ["Ga", 0.0, 0.0, 0.2263], ["Ga", 0.1667, 0.3333, 0.2263], ["Ga", 0.3333, 0.6667, 0.2263], ["Ga", 0.3333, 0.1667, 0.2263], ["Ga", 0.5, 0.5, 0.2263], ["Ga", 0.6667, 0.8333, 0.2263], ["Ga", 0.5, 0.0, 0.2263], ["Ga", 0.6667, 0.3333, 0.2263], ["Ga", 0.8333, 0.6667, 0.2263], ["Ga", 0.8333, 0.1667, 0.2263], ["N", 0.1667, 0.6667, 0.2403], ["N", 0.3333, 1.0, 0.2403], ["N", 0.1667, 0.1667, 0.2403], ["N", 0.3333, 0.5, 0.2403], ["N", 0.5, 0.8333, 0.2403], ["N", 0.5, 0.3333, 0.2403], ["N", 0.6667, 0.6667, 0.2403], ["N", 0.8333, 1.0, 0.2403], ["N", 0.6667, 0.1667, 0.2403], ["N", 0.8333, 0.5, 0.2403], ["N", 0.0, 0.8333, 0.2403], ["N", 1.0, 0.3333, 0.2403], ["H", 0.3333, 1.0, 0.2625], ["H", 0.1667, 0.1667, 0.2625], ["H", 0.3333, 0.5, 0.2625], ["H", 0.5, 0.8333, 0.2625], ["H", 0.6667, 0.6667, 0.2625], ["H", 0.6667, 0.1667, 0.2625], ["H", 0.8333, 0.5, 0.2625], ["H", 0.0, 0.8333, 0.2625], ["H", 1.0, 0.3333, 0.2625], ["O", 0.7434, 0.556, 0.8536], ["N", 0.8055, 0.3084, 0.7522], ["O", 0.1603, 0.5874, 0.804], ["O", 0.7947, 0.62, 0.7494], ["Al", 0.0688, 0.4767, 0.8333], ["O", 0.3135, 0.5118, 0.7365], ["Al", 0.0316, 0.1558, 0.6643], ["Al", 0.7939, 0.8923, 0.7749], ["N", 0.8668, 0.0277, 0.8025], ["Al", 0.3605, 0.3215, 0.6646], ["Al", 0.3858, 0.6679, 0.8596], ["O", 0.7749, 0.8298, 0.6964], ["Al", 0.8125, 0.3486, 0.7893], ["O", 0.05, 0.879, 0.6999], ["N", 0.1404, 0.7857, 0.9099], ["N", 0.1944, 0.2981, 0.6512], ["N", 0.2113, 0.4844, 0.8571], ["N", 0.3846, 0.0436, 0.8646], ["O", 0.511, 0.0746, 0.9661], ["O", 0.0146, 0.5422, 0.6529], ["O", 0.4926, 0.5186, 0.9619], ["O", 0.7106, 0.3603, 0.9613], ["O", 0.2854, 0.2955, 0.8716], ["O", 0.8801, 0.0844, 0.8593], ["Al", 0.6946, 0.9151, 0.8674], ["O", 0.1119, 0.2364, 0.8294], ["O", 0.4137, 0.897, 0.921], ["Al", 0.3328, 0.4988, 0.9494], ["O", 0.6351, 0.7894, 0.7582], ["Al", 0.9333, 0.4248, 0.7265], ["Al", 0.3944, 0.2056, 0.7336], ["Al", 0.7961, 0.4413, 0.8375], ["O", 0.4437, 0.7583, 0.8239], ["Al", 0.9391, 0.9405, 0.7124], ["O", 0.3222, 0.7318, 0.7638], ["O", 0.6213, 0.0068, 0.8458], ["O", 0.6109, 0.5835, 0.7068], ["O", 0.7235, 0.2815, 0.861], ["O", 0.8436, 0.7854, 0.7972], ["O", 0.5429, 0.3546, 0.886], ["O", 0.9983, 0.9861, 0.6491], ["Ti", 0.2903, 0.3773, 0.836], ["Al", 0.6361, 0.2166, 0.736], ["Al", 0.8863, 0.6683, 0.781], ["Ti", 0.5051, 0.3211, 0.794], ["O", 0.026, 0.117, 0.7011], ["Al", 0.7846, 0.171, 0.8446], ["O", 0.0927, 0.554, 0.7391], ["O", 0.3774, 0.0867, 0.7021], ["O", 0.5029, 0.9833, 0.6544], ["O", 0.5254, 0.7777, 0.8848], ["Al", 0.1561, 0.1691, 0.9416], ["Ti", 0.8829, 0.085, 0.932], ["Al", 0.302, 0.6718, 0.7263], ["O", 0.3575, 0.3344, 0.7022], ["O", 0.5921, 0.1664, 0.9127], ["O", 0.3024, 0.7743, 0.8624], ["N", 0.0704, 0.2143, 0.9084], ["Al", 0.4733, 0.8075, 0.6689], ["Al", 0.7103, 0.506, 0.7223], ["N", 0.826, 0.6639, 0.6544], ["N", 0.2489, 0.7739, 0.7017], ["O", 0.212, 0.3298, 0.9621], ["O", 0.7314, 0.9818, 0.905], ["Al", 0.0707, 0.1547, 0.8698], ["Al", 0.7059, 0.5105, 0.8906], ["Al", 0.1354, 0.649, 0.7711], ["Al", 0.5614, 0.8629, 0.9203], ["Al", 0.9953, 0.8335, 0.663], ["O", 0.6581, 0.3083, 0.8094], ["O", 0.3393, 0.4798, 0.9119], ["O", 0.4772, 0.5493, 0.8547], ["Al", 0.2638, 0.383, 0.7643], ["O", 0.6123, 0.7857, 0.6499], ["N", 0.4667, 0.7083, 0.7023], ["N", 0.9871, 0.0347, 0.9563], ["O", 0.2896, 0.6243, 0.9614], ["O", 0.872, 0.1577, 0.6528], ["Al", 0.2018, 0.9422, 0.7821], ["O", 0.7875, 0.6432, 0.9604], ["O", 0.7422, 0.8052, 0.8466], ["O", 0.9726, 0.5337, 0.854], ["N", 0.7125, 0.3141, 0.6557], ["O", 0.6209, 0.5872, 0.9083], ["N", 0.911, 0.3073, 0.8177], ["Al", 0.4204, 0.5121, 0.7088], ["Al", 0.1643, 0.4125, 0.897], ["Al", 0.9806, 0.1863, 0.7322], ["O", 0.0895, 0.0145, 0.8579], ["O", 0.3652, 0.2379, 0.821], ["O", 0.3804, 0.3174, 0.7608], ["Al", 0.8417, 0.5251, 0.9482], ["O", 0.849, 0.5309, 0.9101], ["O", 0.5097, 0.4982, 0.6529], ["Al", 0.7944, 0.2235, 0.6781], ["O", 0.2348, 0.8359, 0.965], ["Ti", 0.9332, 0.9435, 0.826], ["N", 0.1124, 0.5282, 0.9138], ["O", 0.3168, 0.6944, 0.6487], ["Al", 0.3048, 0.8864, 0.8895], ["O", 0.2349, 0.0129, 0.7464], ["O", 0.8531, 0.5015, 0.7033], ["O", 0.5834, 0.3313, 0.7192], ["O", 0.6434, 0.1367, 0.7011], ["O", 0.9348, 0.29, 0.7048], ["O", 0.4045, 0.1948, 0.6507], ["N", 0.812, 0.1679, 0.9562], ["Al", 0.2285, 0.9235, 0.7129], ["Al", 0.2566, 0.0555, 0.8367], ["Al", 0.6657, 0.1937, 0.9458], ["N", 0.0783, 0.2723, 0.7639], ["Al", 0.1752, 0.6983, 0.6668], ["O", 0.502, 0.1771, 0.7617], ["Al", 0.8411, 0.5022, 0.6652], ["O", 0.0727, 0.7642, 0.7739], ["O", 0.2884, 0.1174, 0.954], ["O", 0.3252, 0.4818, 0.7977], ["Al", 0.6327, 0.76, 0.7219], ["Al", 0.3449, 0.6518, 0.7958], ["O", 0.1154, 0.9927, 0.8068], ["N", 0.6284, 0.8092, 0.9527], ["Al", 0.4465, 0.4444, 0.8884], ["O", 0.1383, 0.8217, 0.6487], ["Al", 0.3533, 0.9895, 0.9461], ["Al", 0.6451, 0.6562, 0.944], ["Al", 0.5121, 0.1396, 0.6747], ["Al", 0.6653, 0.6715, 0.669], ["Al", 0.9941, 0.2135, 0.799], ["Al", 0.4251, 0.9209, 0.8372], ["O", 0.8781, 0.5283, 0.8007], ["O", 0.586, 0.5046, 0.8048], ["O", 0.0048, 0.5745, 0.9637], ["O", 0.3216, 0.9537, 0.8103], ["Al", 0.6456, 0.6232, 0.8352], ["Ti", 0.0418, 0.6144, 0.892], ["Al", 0.1709, 0.676, 0.9423], ["Al", 0.5495, 0.1976, 0.8789], ["O", 0.8928, 0.9943, 0.744]]}, "definitions": "The barrier for holes is the channel's valence edge less the insulator's, and that for electrons is the insulator's conduction edge less the channel's. By our own rule, the glass's valence edge passes over one filled level for every 20 anions, which in oxides usually puts it 0.2 to 0.7 eV under the highest, and with nitrogen can put it further. Its conduction edge passes over up to as many empty levels that are spread over fewer than ten atoms.", "run_times": ["r²SCAN and HSE06 on the channel's crystal (4 atoms): 11 s on 16 vCPUs (Intel Xeon).", "melt, quench and vibrations of the glass with PET-MAD, 6 runs (123 atoms): 1,137 to 3,068 s each on 4 vCPUs (AMD EPYC, Intel Xeon).", "r²SCAN relaxation of the glass in the DFT code, 6 runs (123 atoms): 226 to 616 s each on 16 vCPUs (Intel Xeon).", "levels of the glass in the DFT code, once with HSE06 and twice with dielectric-dependent PBE0, 6 runs (123 atoms): 211 to 908 s each on 16 vCPUs (Intel Xeon).", "melt and quench of the insulator on the channel with PET-MAD, 10 runs (306 atoms): 1,052 to 1,676 s each on 16 vCPUs (AMD EPYC, Intel Xeon).", "r²SCAN relaxation of the stack in the DFT code, 10 runs (396 atoms): 310 to 916 s each on 16 vCPUs (AMD EPYC, Intel Xeon)."]}